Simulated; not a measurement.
{"formula": "KLuPo2", "space_group": "R-3m", "property": "effective masses", "method": {"name": "r²SCAN+rVV10 without spin–orbit coupling or phonons, as the bare bands' conductivity masses, averaged over each edge's carriers at 300 K", "program": "The DFT code and BoltzTraP2 26.3.1", "known_error": "In our tests on two lead chalcogenides, of whose gaps spin–orbit coupling takes much, masses without it were about four times the measured ones or more."}, "notes": ["A carrier's mass is the harmonic mean over directions.", "The distance to the next band is the least at one k-point, among the states within 0.1 eV of the edge.", "Spin–orbit coupling splits a degenerate valence top, and can make the holes' density-of-states mass lighter.", "Coordinates of k are in the reciprocal axes of the conventional cell.", "The remaining notes are on the crystal's structure and ground state.", "Nearly all the compounds of Po from which the hull is built are copies of like elements' compounds, so a missing competing phase is likelier than usual.", "Without spin–orbit coupling, the gap in r²SCAN+rVV10 of a compound of Pb, Bi or Po can be far wider than the real one, as it is in PbTe and Bi₂Te₃.", "With spin–orbit coupling a gap in r²SCAN+rVV10 is usually too narrow, so it needn't be nearer the real one than the gap without."], "caution": "Some of these results are doubtful; see the notes after them.", "structure": {"cell": {"a": 4.489, "c": 24.852}, "sites": [["K", "3a", 0, 0, 0], ["Lu", "3b", 0, 0, 0.5], ["Po", "6c", 0, 0, 0.2367]], "relaxed_in": "r²SCAN+rVV10", "starting_structure": "a guess, made by putting other elements into another crystal's structure, with its cell estimated from like compounds, by learned potentials and a fit to DFT's volumes"}, "values": {"electron_mass_mₑ": 0.45, "electron_masses_by_direction_mₑ": {"in the ab plane": 0.37, "along c": 0.85}, "electron_density_of_states_mass_mₑ": 1.4, "effective_density_of_conduction_states_at_300_K_per_cm3": 4.3e+19, "conduction_bottom_at": "zone-boundary point k = (0, 0.5, 1)", "distance_to_the_next_conduction_band_eV": 1.4, "hole_mass_mₑ": 0.42, "hole_masses_by_direction_mₑ": {"in the ab plane": 0.3, "along c": 2.0}, "hole_density_of_states_mass_mₑ": 0.84, "effective_density_of_valence_states_at_300_K_per_cm3": 1.9e+19, "valence_top_at": "Γ", "distance_to_the_next_valence_band_eV": 0.0}, "ground_state": {"method": "r²SCAN+rVV10", "program": "dft", "energy_above_hull_meV_per_atom": 0, "magnetic_order": "none"}, "notes_on_the_results": {"notes": ["Spin–orbit coupling, which is left out, takes much of HSE06's gap, so the real masses may be far from these, and even several times lighter.", "Two bands meet at the valence top, to within 5 meV."]}, "run_times": {"this_property": ["r²SCAN+rVV10 single point with band energies, 4 runs (4 atoms, 64 k-points): from 16 s (bands at 50 k-points) to 38 s (bands at 250 k-points) on 4 vCPUs (Intel Xeon), summing to 2.0 min.", "r²SCAN+rVV10 single point with band energies, 2 runs (4 atoms, 64 k-points, bands at 320 k-points): 13 to 69 s each on 16 vCPUs (Intel Xeon).", "BoltzTraP2, band interpolation and Boltzmann transport (4 atoms, 3 bands, 702 irreducible k-points): 39 s on 4 vCPUs (AMD EPYC).", "Together these used 33 vCPU-minutes."]}}